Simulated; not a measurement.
{"material": "amorphous Nb₃₀Ti₂₇Ta₂₆La₁₇ oxide", "family": "optical oxide films and glasses", "design": {"base": "Ti", "second": "Ta", "second_percent": 26, "third": "La", "third_percent": 17, "fourth": "Nb", "fourth_percent": 30}, "nominal_atomic_percent": {"La": 5.32, "Nb": 9.39, "O": 68.7, "Ta": 8.14, "Ti": 8.45}, "method": "One cell of this glass, which learned potentials quenched from the melt and DFT then relaxed. One cell's values scatter about the glass's. Springs kept the hot anions from pairing. So fast a quench leaves more disorder than a real glass has, and the composition may really crystallise or unmix. VASP then calculated the cells in r²SCAN+rVV10 at one k-point, without spin. A cell counts as relaxed if no force is over 0.15 eV/Å. A learned potential proposes how the ions follow a strain or a field, and directions in which it slides are pinned. That can leave one cell's modulus a fifth too high. The moduli are Voigt's averages, an upper bound. Neighbours are counted within 1.32 times the cation's usual distance to its three nearest anions, and their means are over the cations. The mean bond length averages each kind of bond's median. The formation energy is from the elements' crystals and molecules, whose runs had their own cutoff and k-meshes, with no correction. The electrons' responses are plain r²SCAN's. The spectrum is of independent electrons on a finer mesh, with the empty bands raised by HSE06's shift. Tauc's line is fitted where α is 30,000 to 200,000 per cm, and no gap is given where it ends well below the cells' lowest transitions. The index is at 633 nm, from ε∞ in a finite field, with that spectrum's dispersion.", "check_against_measurements": {"summary": "Against measurements on dense films and bulk glasses of oxides and oxynitrides, this method's mean error, and its root-mean-square error in a change, were: density 1% low and 5% (45 cases); Young's modulus 18% low and 21% (29 cases); index 1% high and 3% (34 cases); dielectric constant κ 3% low and 37% (76 cases); Tauc gap 13% low and 23% (31 cases, and 1 with no value). Over amorphous materials of all sorts, they were 1% high and 2% for 50 bond lengths, and 1% high and 13% for 53 coordination numbers. No formation energy or thermal conductivity was compared.", "properties": {"density": {"bar": "met", "least_change_taken_as_resolved": "12%"}, "Young's modulus": {"bar": "missed, with an error in a change of 21% (23% among films), against a bar of 11% and 64% for predicting no change", "least_change_taken_as_resolved": "26%"}, "refractive index": {"bar": "missed, with an error in a change of 4.1% among films, against a bar of 3.5% and 19% for predicting no change", "least_change_taken_as_resolved": "7%"}, "dielectric constant κ": {"bar": "missed, with an error in a change of 37% (45% among films), against a bar of 15% and 90% for predicting no change", "least_change_taken_as_resolved": "57%"}, "Tauc gap": {"bar": "missed, with an error in a change of 23%, against a bar of 9% and 39% for predicting no change", "least_change_taken_as_resolved": "26%"}, "mean bond length": {"bar": "missed, with an error in a change of 2.7% among films, against a bar of 2% and 22% for predicting no change", "least_change_taken_as_resolved": "4%"}, "mean coordination number": {"bar": "missed, with an error in a change of 13% (15% among films), against a bar of 10% and 69% for predicting no change", "least_change_taken_as_resolved": "17%"}}}, "atoms_in_the_cell": {"La": 5, "Nb": 9, "O": 66, "Ta": 8, "Ti": 8}, "density_g_per_cm3": 5.786, "youngs_modulus_gpa": 85.592, "mean_coordination": 6.0, "mean_bond_length_angstrom": 2.069, "formation_energy_ev_per_atom": -3.195, "static_dielectric_constant": 26.68, "refractive_index": 2.215, "tauc_gap_ev": 4.39, "bulk_modulus_gpa": 55.028, "shear_modulus_gpa": 34.492, "electronic_dielectric_constant": 4.679, "hse06_gap_between_levels_at_gamma_ev": 4.44, "failures": [], "structure_from_the_learned_potential": {"cubic_cell_side_angstrom": 10.877, "positions_angstrom": {"La": [[2.205, 2.016, 3.411], [6.977, 2.796, 9.381], [4.835, 7.52, 1.145], [10.441, 7.257, 6.251], [7.931, 7.101, 9.608]], "Nb": [[2.286, 9.534, 5.123], [5.295, 0.032, 3.176], [4.661, 4.816, 3.893], [1.5, 9.161, 1.686], [0.006, 3.842, 5.432], [8.366, 7.648, 2.977], [4.491, 5.735, 8.838], [8.32, 10.135, 8.278], [10.519, 4.823, 9.511]], "O": [[6.61, 9.432, 8.303], [4.441, 2.589, 6.857], [0.605, 8.067, 0.437], [6.727, 0.729, 4.307], [8.387, 5.69, 2.519], [0.207, 3.467, 3.708], [3.175, 9.244, 0.978], [8.347, 2.811, 2.891], [2.396, 0.581, 10.454], [4.483, 6.678, 7.152], [7.102, 7.649, 4.332], [4.244, 6.654, 4.574], [2.852, 6.24, 1.519], [5.694, 5.571, 2.402], [1.616, 8.532, 3.366], [8.617, 9.493, 2.366], [1.635, 2.746, 5.725], [7.31, 6.825, 6.999], [5.798, 9.248, 2.615], [5.611, 9.657, 0.073], [9.4, 5.636, 10.658], [5.913, 4.62, 8.236], [4.197, 0.792, 1.789], [3.034, 10.328, 6.762], [8.79, 1.258, 8.512], [2.864, 4.905, 7.735], [9.289, 8.586, 8.212], [8.51, 4.752, 8.438], [3.725, 9.948, 4.021], [4.317, 1.499, 4.428], [5.251, 1.518, 10.071], [7.39, 7.751, 1.017], [0.198, 6.485, 8.575], [8.714, 10.415, 6.374], [0.474, 0.298, 7.271], [9.184, 4.963, 5.718], [5.915, 0.583, 6.895], [1.916, 2.0, 8.312], [5.65, 6.773, 9.878], [10.018, 2.069, 6.182], [5.249, 8.889, 6.039], [7.085, 3.851, 0.554], [6.151, 5.287, 5.398], [1.366, 0.277, 4.697], [9.723, 0.562, 3.832], [0.03, 3.809, 7.722], [3.43, 4.38, 5.256], [7.164, 3.018, 6.455], [3.489, 3.923, 2.556], [10.536, 2.872, 9.999], [1.606, 2.824, 1.066], [0.193, 0.459, 9.59], [9.697, 1.255, 1.103], [6.007, 3.422, 3.808], [2.15, 7.735, 6.025], [1.208, 5.087, 10.557], [1.049, 0.137, 1.785], [4.008, 4.465, 10.397], [6.928, 0.55, 1.725], [1.043, 5.439, 5.689], [1.413, 9.063, 8.803], [3.894, 10.202, 8.993], [8.294, 9.913, 10.292], [3.057, 6.991, 9.645], [9.864, 7.462, 3.914], [0.205, 9.271, 5.557]], "Ta": [[5.809, 1.941, 5.564], [7.253, 4.259, 2.317], [7.57, 4.892, 6.737], [0.539, 1.39, 0.328], [4.294, 0.153, 10.788], [2.695, 4.568, 0.826], [10.305, 0.141, 5.538], [10.652, 1.913, 8.138]], "Ti": [[2.778, 3.142, 7.093], [5.908, 7.213, 5.686], [2.956, 6.091, 6.072], [2.016, 10.755, 8.58], [7.351, 9.68, 0.933], [4.966, 10.018, 7.389], [1.356, 7.486, 9.681], [8.564, 1.068, 2.528]]}}, "structure_relaxed_by_dft": {"cubic_cell_side_angstrom": 10.823, "positions_angstrom": {"La": [[2.241, 1.954, 3.368], [6.98, 2.777, 9.422], [4.795, 7.476, 1.102], [10.353, 7.223, 6.191], [7.953, 7.146, 9.541]], "Nb": [[2.326, 9.438, 5.106], [5.298, 0.027, 3.132], [4.638, 4.79, 3.89], [1.455, 9.046, 1.699], [0.036, 3.813, 5.385], [8.253, 7.735, 2.956], [4.49, 5.672, 8.835], [8.108, 10.134, 8.063], [10.433, 4.795, 9.465]], "O": [[6.467, 9.199, 8.244], [4.47, 2.416, 6.863], [0.568, 7.965, 0.424], [6.777, 0.69, 4.258], [8.317, 5.754, 2.58], [0.251, 3.461, 3.658], [3.113, 9.209, 0.957], [8.331, 2.812, 2.966], [2.343, 0.609, 10.408], [4.495, 6.631, 7.154], [7.086, 7.692, 4.411], [4.199, 6.606, 4.593], [2.791, 6.242, 1.549], [5.657, 5.564, 2.415], [1.635, 8.422, 3.381], [8.521, 9.601, 2.326], [1.658, 2.705, 5.693], [7.299, 6.79, 6.999], [5.808, 9.166, 2.608], [5.546, 9.608, 0.067], [9.335, 5.602, 10.634], [5.902, 4.544, 8.182], [4.142, 0.81, 1.791], [2.997, 10.307, 6.742], [8.702, 1.268, 8.384], [2.878, 4.833, 7.738], [9.177, 8.654, 8.072], [8.491, 4.697, 8.417], [3.705, 9.891, 3.935], [4.371, 1.413, 4.438], [5.195, 1.529, 10.016], [7.41, 7.79, 0.979], [0.122, 6.491, 8.525], [8.666, 10.353, 6.201], [0.479, 0.298, 7.211], [9.16, 4.935, 5.7], [6.122, 0.49, 6.946], [1.899, 1.994, 8.266], [5.694, 6.675, 9.858], [9.984, 2.051, 6.109], [5.093, 8.866, 5.957], [7.082, 3.835, 0.615], [6.157, 5.293, 5.353], [1.4, 0.247, 4.659], [9.774, 0.591, 3.747], [0.024, 3.797, 7.669], [3.485, 4.3, 5.307], [7.177, 2.991, 6.379], [3.443, 3.905, 2.576], [10.444, 2.855, 9.942], [1.551, 2.817, 1.063], [0.152, 0.457, 9.52], [9.571, 1.27, 1.084], [5.97, 3.391, 3.808], [2.189, 7.688, 6.075], [1.212, 5.107, 10.466], [0.984, 0.078, 1.761], [3.988, 4.443, 10.407], [6.821, 0.614, 1.682], [1.077, 5.414, 5.656], [1.396, 9.002, 8.783], [3.854, 10.166, 8.946], [8.149, 9.968, 10.111], [3.089, 6.955, 9.6], [9.798, 7.584, 3.808], [0.268, 9.202, 5.55]], "Ta": [[5.868, 1.846, 5.584], [7.246, 4.266, 2.377], [7.536, 4.863, 6.724], [0.488, 1.371, 0.333], [4.222, 0.166, 10.735], [2.637, 4.558, 0.854], [10.311, 0.143, 5.464], [10.572, 1.904, 8.079]], "Ti": [[2.819, 3.074, 7.063], [5.871, 7.196, 5.705], [2.949, 6.031, 6.081], [1.971, 10.7, 8.526], [7.291, 9.721, 0.849], [4.934, 9.947, 7.367], [1.352, 7.413, 9.632], [8.487, 1.057, 2.558]]}}, "run_times": ["melt and quench on the learned potential PET-MAD-S 1.6 (with VASP's single points, to correct its pressure), 6 runs (96 to 102 atoms): 8,711 to 10,808 s each on 4 vCPUs (AMD EPYC).", "r²SCAN+rVV10 relaxation in VASP, 6 runs (96 to 102 atoms): 891 to 2,212 s each on 16 vCPUs (AMD EPYC, Intel Xeon).", "r²SCAN response to a field in VASP, 4 runs (96 to 102 atoms): 3,195 to 4,501 s each on 16 vCPUs (AMD EPYC, Intel Xeon).", "r²SCAN+rVV10 force constants in VASP, 4 runs (96 to 102 atoms): 849 to 1,607 s each on 16 vCPUs (AMD EPYC).", "r²SCAN+rVV10 elastic constants in VASP, 6 runs (96 to 102 atoms): 1,166 to 1,821 s each on 16 vCPUs (AMD EPYC, Intel Xeon).", "HSE06 levels in VASP, 4 runs (96 to 102 atoms): 169 to 472 s each on 16 vCPUs (AMD EPYC, Intel Xeon).", "r²SCAN optical spectrum in VASP, 4 runs (96 to 102 atoms): 1,141 to 1,254 s each on 16 vCPUs (AMD EPYC, Intel Xeon).", "r²SCAN response to a field in VASP (again, by damped steps, as the Born charges had missed their sum rule) (99 atoms): 7,347 s on 16 vCPUs (AMD EPYC)."]}